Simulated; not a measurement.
{"formula": "C6H12K2MnN8O16", "space_group": "P-1", "property": "refractive index and optical absorption", "method": {"name": "r²SCAN+U+rVV10 by independent particles, moved to HSE06's gap, without excitons, local fields, phonons or spin–orbit coupling", "program": "dft", "known_error": "We have no test on magnets, and in our tests on 54 other crystals with direct gaps over 1.2 eV, it missed the refractive index measured below the gap by 3% on average."}, "notes": ["In a magnet one shift for all transitions is crude, and those within an ion's own shell, which colour many such crystals, are missing.", "The onsets share the error of HSE06's gap. In our tests on eight chalcogenides of divalent manganese, HSE06 missed the measured gap by 0.3 eV on average, and was about 1 eV too narrow in the one oxide.", "Coordinates of k are in the reciprocal axes of the conventional cell.", "The remaining notes are on the crystal's structure and ground state.", "In our tests on oxides of divalent Mn or Ni, the gap in r²SCAN with a U was mostly too narrow, by up to 1.8 eV.", "r²SCAN+U+rVV10 can choose the wrong magnetic order, or give one to a crystal that really has none."], "caution": "Some of these results are doubtful; see the notes after them.", "values": {"refractive_index_at_long_wavelengths": 1.81, "electronic_permittivity": 3.27, "refractive_index_at_589_nm": 1.93, "refractive_index_at_589_nm_by_polarisation": {"at 37° from a": 1.49, "perpendicular to the ac plane": 1.95, "at 48° from c": 2.28}, "birefringence_at_long_wavelengths": 0.577, "birefringence_at_589_nm": 0.787, "abbe_number": null, "onset_of_direct_absorption_at_1_per_μm_eV": 2.45, "onset_above_band_gap_eV": 0.07, "onset_of_direct_absorption_at_10_per_μm_eV": 2.99, "direct_absorption_at_589_nm_per_μm": 0, "efficiency_of_an_ideal_solar_cell_0.5_μm_thick_by_direct_absorption_percent": 8.5}, "structure": {"cell": {"a": 7.233, "b": 8.001, "c": 8.282, "alpha": 85.65, "beta": 79.15, "gamma": 78.51}, "sites": [["K", "2i", 0.0307, 0.2472, 0.4701], ["Mn", "1a", 0, 0, 0], ["C", "2i", 0.1901, 0.5818, 0.0248], ["C", "2i", 0.2874, 0.6847, 0.9], ["C", "2i", 0.4127, 0.5522, 0.8051], ["O", "2i", -0.0036, 0.2081, 0.8141], ["O", "2i", 0.0036, 0.4724, 0.7361], ["O", "2i", 0.1507, 0.1215, 0.1432], ["O", "2i", 0.2416, 0.9398, 0.5316], ["O", "2i", 0.2648, 0.8462, 0.8814], ["O", "2i", 0.3407, 0.5625, 0.3922], ["O", "2i", 0.412, 0.2859, 0.3716], ["O", "2i", 0.4658, 0.934, 0.2252], ["N", "2i", 0.0586, 0.6333, 0.1619], ["N", "2i", 0.2544, 0.412, 0.0002], ["N", "2i", 0.3873, 0.3953, 0.8686], ["N", "2i", 0.4399, 0.4321, 0.3273], ["H", "2i", 0.1889, 0.231, 0.0965], ["H", "2i", 0.27, 0.0454, 0.1669], ["H", "2i", 0.3034, 0.9021, 0.6252], ["H", "2i", 0.3446, 0.9262, 0.4356], ["H", "2i", 0.4371, -0.0039, 0.81], ["H", "2i", 0.5204, 0.8151, 0.1926]], "relaxed_in": "r²SCAN+U+rVV10 (U = 1.7 eV on Mn)", "starting_structure": "a measured one from the Crystallography Open Database"}, "ground_state": {"method": "r²SCAN+U+rVV10", "program": "dft", "energy_above_hull_meV_per_atom": 414, "magnetic_order": "ferromagnetic", "kind_of_order_is_decided_in_this_method": false}, "notes_on_the_results": {"notes": ["Every transition is moved up by 1.00 eV, which makes the least direct gap 2.40 eV, as in HSE06. That is also its band gap, to within 0.02 eV.", "The transition across r²SCAN+U+rVV10's least direct gap, at the zone-boundary point k = (0, 0, 0.5), is weak: its Kane energy 2|p|²/m is 0.04 eV, as a mean over polarisations. The first transition at that point whose mean Kane energy is 1 eV or more lies 1.45 eV higher.", "Some polarisation reaches 1 per μm at 2.40 eV, but from 2.62 to 2.87 eV none does, and only at 3.16 eV do they all. The first polarisation lies at 36° from b and the last at 36° from c, 84° apart. In between, the strongest absorption falls back to 0.05 per μm, at 2.84 eV.", "Up to 9 eV, the mean ε₂, smoothed by 0.1 eV, has 5 peaks, of which the lowest in energy and the most prominent are 3.0 at 3.1 eV, 2.8 at 3.8 eV, 2.2 at 4.8 eV and 2.4 at 5.8 eV.", "The mean index rises by 0.1346 from 656 to 486 nm, for an Abbe number of 7.0, which doesn't count, since the crystal absorbs at or near those wavelengths.", "Sunlight (AM1.5G) offers 7.7 mA/cm² above the band gap of 2.38 eV, of which a film 500 nm thick on a mirror, with no reflection at its front, absorbs 4.4. With only the radiative loss of a perfect absorber with that gap, a film's efficiency would be 8.5%.", "A weaker band lies below the main absorption, and the onset at 1 per μm may be either's.", "The remaining notes are on the crystal's structure and ground state.", "The magnetic order is undecided, since the lowest states are too close to rank with confidence. The spins lie 7.2 Å or more apart and hardly couple, so they would be paramagnetic at all but the lowest temperatures.", "The gap depends on the order: in r²SCAN+U+rVV10 and on the same k-points, another state, with opposed spins and no net moment, has a gap that is 0.07 eV wider."]}, "run_times": {"this_property": ["HSE06 single point with band energies (45 atoms, 3×3×3 k-mesh, bands at 8 k-points, spin-polarised): 70 s on 32 vCPUs (AMD EPYC).", "r²SCAN+U+rVV10 single point with independent-particle optics, 2 runs (45 atoms, 96 k-points, spin-polarised): 2.1 min (1 k-point for the optics, 60 empty bands) and 47 min (116 empty bands, k·p interpolation between the k-points) on 16 vCPUs (AMD EPYC).", "Together these used 14 vCPU-hours."]}}